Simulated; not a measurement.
{"formula": "CaCu2SiSe4", "space_group": "I-42m", "property": "spin–orbit splittings at the band edges", "method": {"name": "r²SCAN with spin–orbit coupling", "program": "dft", "known_error": "In our tests on 11 semiconductors with no atom heavier than tellurium, r²SCAN's split-off energies were typically 5% under the measured ones (in Carrier and Wei, arXiv:cond-mat/0403409), while its gaps are usually too narrow, and its spin splittings have had only one test against measurement (Sakano et al., arXiv:1205.3005)."}, "notes": ["The bands, and so the gap, were made self-consistent with spin–orbit coupling, with no atom moved.", "Coordinates of k are in the reciprocal axes of the conventional cell.", "The remaining notes are on the crystal's structure and ground state.", "r²SCAN puts Cu's and Ag's filled d levels too high, so such a compound's gap is typically 0.6 to 1.1 eV too narrow, and can close."], "values": {"r²SCAN_gap_without_the_coupling_eV": 1.54, "r²SCAN_gap_with_the_coupling_eV": 1.54, "valence_top_at": "zone-boundary point k = (0.5, 0.5, 0)", "conduction_bottom_at": "Γ", "valence_spin_splitting_meV": 0, "valence_spin_splitting_coefficient_α_eV_Å": "under 0.05", "conduction_spin_splitting_meV": 0, "conduction_spin_splitting_coefficient_α_eV_Å": "under 0.05"}, "structure": {"cell": {"a": 6.155, "c": 9.747}, "sites": [["Ca", "2a", 0, 0, 0], ["Cu", "4d", 0, 0.5, 0.25], ["Si", "2b", 0, 0, 0.5], ["Se", "8i", 0.2103, 0.2103, 0.3605]], "relaxed_in": "r²SCAN", "starting_structure": "a calculated one from the Alexandria database"}, "ground_state": {"method": "r²SCAN", "program": "dft", "energy_above_hull_meV_per_atom": 64, "magnetic_order": "none"}, "notes_on_the_results": {"notes": ["Without the coupling, neither edge is a threefold level that lies clear of the other bands, so no split-off energy is given.", "Spins at the valence edge: the band's two branches lie within 1 meV of each other. Near the zone-boundary point k = (0.5, 0.5, 0) they have no splitting that is linear in k, or one with a coefficient under 0.05 eV Å. The fit gives about 0.044, which is too small to be resolved here.", "Spins at the conduction edge: the band's two branches lie within 1 meV of each other. Near Γ they have no splitting that is linear in k, or one with a coefficient under 0.05 eV Å. The fit gives about 0.040, which is too small to be resolved here."]}, "run_times": {"this_property": ["r²SCAN+SOC single point with band energies (8 atoms, 75 k-points, with a search for the band edges over many further k-points): 30 s on 16 vCPUs (AMD EPYC)."]}}